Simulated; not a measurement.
{"formula": "RbFeZrS3", "space_group": "Cmcm", "property": "Bader charges", "method": {"name": "r²SCAN, with Bader's analysis of the density", "program": "our DFT code", "known_error": "In our tests on over 100 crystals, our DFT code's and VASP's mean charges of an element differed by 0.01 e in the median, and by about 0.3 e at most, in perchlorates, where our DFT code's match a calculation with all the electrons."}, "notes": ["A Bader charge is not an oxidation state: in a salt it's usually smaller, and in an alloy it also counts how the atoms share the space.", "Our own script averages the atoms' charges, and gives any maximum of the density on a bond between two like atoms of a non-metal or metalloid to those atoms.", "Electrons between the atoms, as in an electride, count as an atom's unless the density has a maximum there.", "The remaining notes are on the crystal's structure and ground state.", "Without a U, r²SCAN can turn an insulating sulfide or selenide with moments into a metal, as r²SCAN did GaV₄S₈ in our tests, though most such metals had no gap in HSE06 either.", "r²SCAN can give a metal moments that are too large, or that the real one lacks, and can choose the wrong order."], "caution": "The crystal's structure or ground state is in some doubt; see the notes after the results.", "structure": {"cell": {"a": 3.77, "b": 14.923, "c": 9.809}, "sites": [["Rb", "4c", 0, 0.2574, 0.25], ["Fe", "4c", 0, 0.5306, 0.25], ["Zr", "4a", 0, 0, 0], ["S", "4c", 0, 0.9379, 0.25], ["S", "8f", 0, 0.3847, 0.5554]], "relaxed_in": "r²SCAN", "starting_structure": "a calculated one from the Alexandria database"}, "values": {"mean_charges_e": {"Rb": 0.83, "Fe": 0.8, "Zr": 2.04, "S": -1.22}, "mean_basin_volumes_Å3": {"Rb": 26.7, "Fe": 12.3, "Zr": 12.9, "S": 28.7}}, "ground_state": {"method": "r²SCAN", "program": "our DFT code", "energy_above_hull_meV_per_atom": 0, "magnetic_order": "ferromagnetic", "kind_of_order_is_decided_in_this_method": false}, "notes_on_the_results": {"notes": ["The remaining notes are on the crystal's structure and ground state.", "The magnetic order is undecided, since the lowest states are too close to rank with confidence.", "The gap depends on the order: in r²SCAN and on the same k-points, another state, with opposed spins and no net moment, has a gap of 0.27 eV."]}, "run_times": {"this_property": ["Our DFT code, r²SCAN single point with Bader charges (12 atoms, 400 k-points, spin-polarised): 22 s on 16 vCPUs (AMD EPYC)."]}}